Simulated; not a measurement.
{"formula": "Zn4SeS3", "space_group": "P-43m", "property": "a dopant's or impurity's charge states, levels and formation energy", "of": {"defect": "Ge on Se's site"}, "series": ["Guests on Se's site in Zn4SeS3 (P-43m)", "Ge on Se's site in different crystals"], "results": {"r²SCAN": {"method": {"name": "r²SCAN supercell at one k-point, searched from several starting structures in PBEsol, with more supplied afterwards, corrected for its size, and set against HSE06's band edges, with the energies of the states that are stable or nearly so from a larger supercell of 96 atoms", "program": "VASP 6.6.1 for the supercells and the alignment of the band edges, and our DFT code for the host's permittivities, gap in HSE06 and competing phases, with our own scripts for the search, the relaxations and the size correction", "known_error": "As it's run here, against 16 measured levels of s and p elements on a site (12 in Si or Ge), this method was 0.09 eV off on average, or 7% of the gap (34% at worst), where guessing mid-gap is 31% off. That passed our mark. It gave no value for 2 more. The tests of the method as it's run here weren't blind: the calculation, and our rules for which values count, were refined after results on those cases had been seen, though nothing was fitted to them. Formation energies were checked only for 8 interstitial 3d metals in Si, and were 0.43 eV (16%) from measured ones on average, and mostly too low.", "formation_energies": "They are VASP's, all raised by 0.01 eV, which is our DFT code's difference from it on single points at a charge of 0, each with its own elements. That is because VASP's PAW files here are lighter."}, "values": {"host_band_gap_in_HSE06_eV": 3.03, "stable_charges": [4, 1, 0, -1, -2], "further_charges_may_be_stable": true, "transition_levels": [{"charges": "+4/+1", "above_valence_band_eV": 0.49, "below_conduction_band_eV": 2.54}, {"charges": "+1/0", "above_valence_band_eV": 1.02, "below_conduction_band_eV": 2.01}, {"charges": "0/-1", "above_valence_band_eV": 1.72, "below_conduction_band_eV": 1.32}, {"charges": "-1/-2", "above_valence_band_eV": 2.43, "below_conduction_band_eV": 0.6}], "formation_energy_with_fermi_level_at_valence_band_top_eV": {"+4": 0.01, "+3": 0.9, "+2": 1.18, "+1": 1.47, "0": 2.5, "-1": 4.21, "-2": 6.64}, "formation_energy_with_fermi_level_in_mid_gap_eV": 2.5, "growth_for_these_energies": {"favours_the_defect": "most", "chemical_potentials_from_elements_at_0_K_eV": {"Ge": 0.0, "Se": -1.7}, "in_equilibrium_with": ["the phases into which the crystal would decompose, in its place", "elemental Ge", "elemental Zn", "solid ZnSe from the Materials Project"]}, "unpaired_electrons": {"+4": 0, "+1": 3, "0": 2, "-1": 1, "-2": 0}}, "bader_charges": {"method": "Bader's partition of r²SCAN's density in our DFT code, on VASP's structures and spins, in units of e. They are usually much smaller than formal charges.", "by_the_cell's_charge": {"+4": {"guest": 0.9, "atom_that_it_replaces": -0.84, "nearest_neighbours": [{"element": "S", "count": 3, "mean_charge": -0.91, "in_the_perfect_crystal": -0.97}]}, "+1": {"guest": -0.15, "atom_that_it_replaces": -0.84, "nearest_neighbours": [{"element": "Zn", "count": 4, "mean_charge": 0.83, "in_the_perfect_crystal": 0.93}]}, "0": {"guest": -0.34, "atom_that_it_replaces": -0.84, "nearest_neighbours": [{"element": "Zn", "count": 4, "mean_charge": 0.78, "in_the_perfect_crystal": 0.93}]}, "−1": {"guest": -0.49, "atom_that_it_replaces": -0.84, "nearest_neighbours": [{"element": "Zn", "count": 4, "mean_charge": 0.72, "in_the_perfect_crystal": 0.93}]}, "−2": {"guest": -0.57, "atom_that_it_replaces": -0.84, "nearest_neighbours": [{"element": "Zn", "count": 4, "mean_charge": 0.63, "in_the_perfect_crystal": 0.93}]}}}, "second_code": {"method": "Our DFT code repeated the stable states in r²SCAN as single points on VASP's structures and spins, with its own PAW files and its own energies of the elements. It then searched each for a lower electronic state, with the spin free and the atoms held. The structures, the band edges, any change in a larger supercell and any hydrogen-like estimate are taken from the first calculation, so those aren't checked.", "levels_above_valence_band": {"(+4/+1)": {"VASP_eV": 0.49, "dft_eV": 0.51, "difference_as_percent_of_the_gap": 0.8}, "(+1/0)": {"VASP_eV": 1.02, "dft_eV": 1.03, "difference_as_percent_of_the_gap": 0.3}, "(0/−1)": {"VASP_eV": 1.72, "dft_eV": 1.71, "difference_as_percent_of_the_gap": -0.1}, "(−1/−2)": {"VASP_eV": 2.43, "dft_eV": 2.43, "difference_as_percent_of_the_gap": -0.2}}, "formation_energy_from_the_elements_in_mid_gap": {"VASP_eV": 4.19, "dft_eV": 4.2, "difference_as_percent": 0.1}, "search_by_charge": {"+4": "It found no state more than 0.05 eV lower.", "+1": "It found no state more than 0.05 eV lower.", "0": "It found no state more than 0.05 eV lower.", "−1": "It found no state more than 0.05 eV lower.", "−2": "It found no state more than 0.05 eV lower."}}, "g0w0": {"method": "Our DFT code ran G₀W₀ from r²SCAN, without spin–orbit coupling, on the host's own cell, with a k-mesh of 3×3×3, and on the defect's closed shells, with the supercell's 48 sites and one k-point. A closed shell's quasiparticle gives the level with the atoms held, and our own code corrects that for the cell's size, taking its charge as a point. VASP's energy of the relaxation that follows is added where an electron leaves, and subtracted where one arrives. A level that takes several electrons at once is the mean of its steps. These levels weren't converged in the cell's size or checked against measurements, and a d or f level can depend strongly on the functional from which G₀W₀ starts.", "host's_gap_eV": 3.4, "levels": {"(−1/−2)": {"r²SCAN's_level_as_percent_of_HSE06's_gap": 80, "G₀W₀'s_level_above_its_valence_band_eV": 2.73, "as_percent_of_its_gap": 80, "steps": [{"from_charge": -2, "to_charge": -1, "G₀W₀'s_level_with_the_atoms_held_eV": 2.31, "r²SCAN's_relaxation_energy_eV": 0.41, "change_in_a_larger_supercell_eV": 0.01}]}}}}, "HSE06": {"method": {"name": "HSE06 supercell at one k-point, with the atoms relaxed from where r²SCAN left them after a search in PBEsol, and from the structures that were supplied afterwards, and corrected for its size, with r²SCAN's changes of energy in a larger supercell of 96 atoms", "program": "Our DFT code, after the semilocal runs in VASP 6.6.1, with our own scripts for the search, the relaxations and the size correction", "known_error": "As it's run here, against 18 measured levels of s and p elements on a site (13 in Si or Ge), this method was 0.08 eV off on average, or 9% of the gap (36% at worst), and mostly too high, where guessing mid-gap is 32% off. That passed our mark. The tests of the method as it's run here weren't blind: the calculation, and our rules for which values count, were refined after results on those cases had been seen, though nothing was fitted to them."}, "values": {"host_band_gap_eV": 3.03, "stable_charges": [4, 1, 0, -1, -2], "further_charges_may_be_stable": true, "transition_levels": [{"charges": "+4/+1", "above_valence_band_eV": 0.63, "below_conduction_band_eV": 2.41}, {"charges": "+1/0", "above_valence_band_eV": 1.11, "below_conduction_band_eV": 1.92}, {"charges": "0/-1", "above_valence_band_eV": 1.76, "below_conduction_band_eV": 1.27}, {"charges": "-1/-2", "above_valence_band_eV": 2.47, "below_conduction_band_eV": 0.57}], "capture_of_a_carrier": {"charge_before": -1, "captures": "hole", "zero_phonon_line_eV": 1.76, "relaxation_energy_eV": 0.49, "mean_phonon_energy_meV": 25, "huang_rhys_factor": 19.6, "classical_barrier_to_nonradiative_capture_eV": 0.82, "emission_peak_if_radiative_eV": 1.27, "emission_width_at_300_K_eV": 0.39}}}, "DD-RSH-CAM": {"method": {"name": "DD-RSH-CAM supercell at one k-point, with the atoms relaxed from where r²SCAN left them after a search in PBEsol, and from the structures that were supplied afterwards, and corrected for its size, with r²SCAN's changes of energy in a larger supercell of 96 atoms", "program": "Our DFT code, after the semilocal runs in VASP 6.6.1, with our own scripts for the search, the relaxations and the size correction", "known_error": "As it's run here, against 16 measured levels of s and p elements on a site (13 in Si or Ge), this method was 0.10 eV off on average, or 10% of the gap (42% at worst), and mostly too high, where guessing mid-gap is 31% off. That passed our mark. It gave no value for 2 more. The tests of the method as it's run here weren't blind: the calculation, and our rules for which values count, were refined after results on those cases had been seen, though nothing was fitted to them."}, "values": {"host_band_gap_eV": 3.71, "stable_charges": [4, 1, 0, -1, -2], "further_charges_may_be_stable": true, "transition_levels": [{"charges": "+4/+1", "above_valence_band_eV": 1.07, "below_conduction_band_eV": 2.64}, {"charges": "+1/0", "above_valence_band_eV": 1.53, "below_conduction_band_eV": 2.18}, {"charges": "0/-1", "above_valence_band_eV": 2.23, "below_conduction_band_eV": 1.48}, {"charges": "-1/-2", "above_valence_band_eV": 2.96, "below_conduction_band_eV": 0.75}], "capture_of_a_carrier": {"charge_before": 1, "captures": "electron", "zero_phonon_line_eV": 2.18, "relaxation_energy_eV": 0.63, "mean_phonon_energy_meV": 23, "huang_rhys_factor": 28.1, "classical_barrier_to_nonradiative_capture_eV": 0.94, "emission_peak_if_radiative_eV": 1.54, "emission_width_at_300_K_eV": 0.44}}}}, "formation_energy_from_the_elements_in_mid_gap": {"about": "The guest comes from its element at 0 K, and any atom that it replaces returns to its own, so no compound limits their chemical potentials. The Fermi level is in the middle of HSE06's gap, and each method has its own lowest charge there. The elements have r²SCAN's structures and magnetic orders in each method, but for weak moments and moves worth under 0.05 eV, and any change that r²SCAN found in a larger supercell is added in each. Unless it's noted otherwise, the r²SCAN and rev-vdW-DF2 values are VASP's, shifted by our DFT code's difference from it on single points in r²SCAN. The HSE06 value comes from the same code and supercells as its levels, with no dispersion forces. The rev-vdW-DF2 value comes from single points in VASP on r²SCAN's structures and spins, at each charge within 0.5 eV of the lowest in r²SCAN. HSE06's and rev-vdW-DF2's formation energies haven't been checked against measurements.", "r²SCAN": {"program": "VASP, shifted towards our DFT code", "charge": 0, "energy_eV": 4.2}, "HSE06": {"program": "our DFT code", "charge": 0, "energy_eV": 4.42, "by_charge_with_fermi_level_at_valence_band_top_eV": {"+4": 1.42, "+1": 3.3, "0": 4.42, "−1": 6.18, "−2": 8.65}}, "rev-vdW-DF2": {"program": "VASP, shifted towards our DFT code", "charge": 0, "energy_eV": 3.85}, "agreement": {"on_the_sign": "they agree", "spread_eV": 0.57, "spread_as_percent_of_the_mean_size": 14}}, "explaining_quantities": {"about": "These are for the first supercell, and the charges that came out stable, except those whose energy is only an estimate. Each functional relaxes from the last one's structure, and stops once it's predicted to gain under 8 meV more (16 in r²SCAN, after its first step), so distances may be a few hundredths of an Å off its own minimum, or still the last one's. One k-point can split bonds that should be equal, by as much as 6% for a soft centre in a narrow gap, and so a splitting of that size doesn't show a real distortion. A guest's move off its site may be false too. Orbitals are Kohn–Sham ones at the supercell's one k-point, which misses the band edges, and count from that functional's own valence-band top with no correction for the cell's charge, so they aren't transition levels. The nearest atoms needn't all be bonded.", "host_band_edges_on_r²SCAN's_structure_with_the_mean_potentials_aligned": {"r²SCAN": {"valence_band_top_eV": 0.0, "conduction_band_bottom_eV": 2.4}, "HSE06": {"valence_band_top_eV": -0.42, "conduction_band_bottom_eV": 2.62}}, "host_static_permittivity_in_r²SCAN_principal_values": [8.8, 8.8, 8.8], "r²SCAN": {"moments_and_shares": "within VASP's atomic spheres", "nearest_atoms_of_the_replaced_atom_Å": {"Zn": [2.42, 2.42, 2.42, 2.42]}, "by_charge": {"+4": {"nearest_atoms_Å": {"S": [2.39, 2.49, 2.51], "Zn": [3.16]}, "guest_off_its_site_Å": 1.88, "largest_move_of_a_host_atom_Å": 2.73, "the_cell's_moment_μB": 0, "highest_filled_orbital": {"eV": -0.51, "percent_on_the_guest": 2}, "lowest_empty_orbital": {"eV": 2.61, "percent_on_the_guest": 31}}, "+1": {"no_atom_moved_in_this_functional": true, "nearest_atoms_Å": {"Zn": [2.56, 2.56, 2.56, 2.57]}, "guest_off_its_site_Å": 0.0, "largest_move_of_a_host_atom_Å": 0.14, "the_cell's_moment_μB": 3, "moment_on_the_guest_μB": 0.83, "highest_filled_orbital": {"eV": -0.04, "percent_on_the_guest": 33}, "lowest_empty_orbital": {"eV": 1.04, "percent_on_the_guest": 40}}, "0": {"no_atom_moved_in_this_functional": true, "nearest_atoms_Å": {"Zn": [2.41, 2.42, 2.46, 2.47]}, "guest_off_its_site_Å": 0.01, "largest_move_of_a_host_atom_Å": 0.16, "the_cell's_moment_μB": 2, "moment_on_the_guest_μB": 0.54, "highest_filled_orbital": {"eV": 0.54, "percent_on_the_guest": 34}, "lowest_empty_orbital": {"eV": 1.32, "percent_on_the_guest": 36}}, "-1": {"no_atom_moved_in_this_functional": true, "nearest_atoms_Å": {"Zn": [2.36, 2.36, 2.36, 2.37]}, "guest_off_its_site_Å": 0.01, "largest_move_of_a_host_atom_Å": 0.17, "the_cell's_moment_μB": 1, "moment_on_the_guest_μB": 0.26, "highest_filled_orbital": {"eV": 0.94, "percent_on_the_guest": 33}, "lowest_empty_orbital": {"eV": 1.69, "percent_on_the_guest": 35}}, "-2": {"no_atom_moved_in_this_functional": true, "nearest_atoms_Å": {"Zn": [2.3, 2.31, 2.31, 2.31]}, "guest_off_its_site_Å": 0.0, "largest_move_of_a_host_atom_Å": 0.12, "the_cell's_moment_μB": 0, "highest_filled_orbital": {"eV": 1.36, "percent_on_the_guest": 32}, "lowest_empty_orbital": {"eV": 3.85, "percent_on_the_guest": 1}}}}, "HSE06": {"moments_and_shares": "Hirshfeld's and Voronoi's, in our DFT code", "nearest_atoms_of_the_replaced_atom_Å": {"Zn": [2.42, 2.42, 2.42, 2.42]}, "by_charge": {"+4": {"nearest_atoms_Å": {"S": [2.38, 2.47, 2.49], "Zn": [3.16]}, "guest_off_its_site_Å": 1.87, "largest_move_of_a_host_atom_Å": 2.73, "the_cell's_moment_μB": 0, "highest_filled_orbital": {"eV": -0.51, "percent_on_the_guest": 7}, "lowest_empty_orbital": {"eV": 3.29, "percent_on_the_guest": 22}}, "+1": {"nearest_atoms_Å": {"Zn": [2.6, 2.6, 2.61, 2.61]}, "guest_off_its_site_Å": 0.0, "largest_move_of_a_host_atom_Å": 0.18, "the_cell's_moment_μB": 3, "moment_on_the_guest_μB": 1.44, "highest_filled_orbital": {"eV": 0.08, "percent_on_the_guest": 38}, "lowest_empty_orbital": {"eV": 1.86, "percent_on_the_guest": 41}}, "0": {"nearest_atoms_Å": {"Zn": [2.43, 2.45, 2.48, 2.5]}, "guest_off_its_site_Å": 0.03, "largest_move_of_a_host_atom_Å": 0.18, "the_cell's_moment_μB": 2, "moment_on_the_guest_μB": 0.89, "highest_filled_orbital": {"eV": 0.76, "percent_on_the_guest": 35}, "lowest_empty_orbital": {"eV": 2.06, "percent_on_the_guest": 38}}, "-1": {"nearest_atoms_Å": {"Zn": [2.37, 2.37, 2.37, 2.38]}, "guest_off_its_site_Å": 0.01, "largest_move_of_a_host_atom_Å": 0.18, "the_cell's_moment_μB": 1, "moment_on_the_guest_μB": 0.42, "highest_filled_orbital": {"eV": 1.1, "percent_on_the_guest": 34}, "lowest_empty_orbital": {"eV": 2.4, "percent_on_the_guest": 36}}, "-2": {"nearest_atoms_Å": {"Zn": [2.31, 2.31, 2.31, 2.31]}, "guest_off_its_site_Å": 0.01, "largest_move_of_a_host_atom_Å": 0.12, "the_cell's_moment_μB": 0, "highest_filled_orbital": {"eV": 1.49, "percent_on_the_guest": 33}, "lowest_empty_orbital": {"eV": 4.54, "percent_on_the_guest": 0}}}}, "DD-RSH-CAM": {"moments_and_shares": "Hirshfeld's and Voronoi's, in our DFT code", "nearest_atoms_of_the_replaced_atom_Å": {"Zn": [2.42, 2.42, 2.42, 2.42]}, "by_charge": {"+4": {"nearest_atoms_Å": {"S": [2.37, 2.47, 2.48], "Zn": [3.16]}, "guest_off_its_site_Å": 1.88, "largest_move_of_a_host_atom_Å": 2.73, "the_cell's_moment_μB": 0, "highest_filled_orbital": {"eV": -0.45, "percent_on_the_guest": 13}, "lowest_empty_orbital": {"eV": 3.84, "percent_on_the_guest": 21}}, "+1": {"nearest_atoms_Å": {"Zn": [2.62, 2.62, 2.62, 2.62]}, "guest_off_its_site_Å": 0.0, "largest_move_of_a_host_atom_Å": 0.2, "the_cell's_moment_μB": 3, "moment_on_the_guest_μB": 1.49, "highest_filled_orbital": {"eV": 0.18, "percent_on_the_guest": 40}, "lowest_empty_orbital": {"eV": 2.5, "percent_on_the_guest": 43}}, "0": {"nearest_atoms_Å": {"Zn": [2.45, 2.46, 2.5, 2.51]}, "guest_off_its_site_Å": 0.03, "largest_move_of_a_host_atom_Å": 0.19, "the_cell's_moment_μB": 2, "moment_on_the_guest_μB": 0.93, "highest_filled_orbital": {"eV": 0.97, "percent_on_the_guest": 37}, "lowest_empty_orbital": {"eV": 2.76, "percent_on_the_guest": 39}}, "-1": {"nearest_atoms_Å": {"Zn": [2.38, 2.39, 2.39, 2.39]}, "guest_off_its_site_Å": 0.01, "largest_move_of_a_host_atom_Å": 0.19, "the_cell's_moment_μB": 1, "moment_on_the_guest_μB": 0.45, "highest_filled_orbital": {"eV": 1.34, "percent_on_the_guest": 36}, "lowest_empty_orbital": {"eV": 3.12, "percent_on_the_guest": 38}}, "-2": {"nearest_atoms_Å": {"Zn": [2.32, 2.32, 2.32, 2.32]}, "guest_off_its_site_Å": 0.01, "largest_move_of_a_host_atom_Å": 0.11, "the_cell's_moment_μB": 0, "highest_filled_orbital": {"eV": 1.75, "percent_on_the_guest": 35}, "lowest_empty_orbital": {"eV": 5.17, "percent_on_the_guest": 0}}}}}, "structure": {"host": {"relaxed_in": "r²SCAN", "relaxed_by": "our DFT code", "cell": {"a": 5.459}, "sites": [["Zn", "4e", 0.2564, 0.2564, 0.2564], ["Se", "1a", 0, 0, 0], ["S", "3c", 0, 0.5, 0.5]], "starting_structure": "an ordered model of a disordered alloy, made by putting other elements into a structure from the Materials Project or the Crystallography Open Database and relaxing it with the learned potential PET-OMat"}, "defect_in_r²SCAN": {"supercell_vectors_Å": [[-5.459, -5.459, 5.459], [-5.459, 5.459, 5.459], [-5.459, 0.0, -10.918]], "the_16_nearest_atoms_from_the_guest_by_charge_Å": {"+4": [["S", -1.56, 1.56, 0.93], ["S", -1.55, -1.04, -1.66], ["S", 1.06, 1.53, -1.67], ["Zn", -0.25, 0.26, -3.14], ["Zn", -0.24, 2.93, 2.35], ["Zn", -2.95, 0.27, 2.38], ["Zn", 2.74, 0.51, 2.58], ["Zn", -0.45, -2.73, 2.64], ["Zn", 2.8, -2.75, -0.63], ["Zn", -3.03, -2.59, -0.35], ["Zn", 2.6, 3.02, -0.34], ["Zn", -2.83, 2.83, -0.56], ["Zn", -0.26, -2.64, -3.07], ["Zn", 2.66, 0.25, -3.09], ["S", 1.09, 1.57, 3.7], ["S", -1.59, -1.09, 3.71]], "+1": [["Zn", 1.48, 1.47, 1.48], ["Zn", -1.48, 1.47, -1.48], ["Zn", -1.48, -1.48, 1.48], ["Zn", 1.48, -1.48, -1.48], ["S", -0.01, 2.73, 2.73], ["S", 0.02, 2.73, -2.73], ["S", 0.02, -2.74, 2.73], ["S", -0.02, -2.74, -2.73], ["S", -2.73, 0.0, 2.73], ["S", -2.74, 2.73, 0.01], ["S", 2.74, 0.0, -2.73], ["S", 2.74, 2.73, -0.01], ["S", 2.74, -0.01, 2.73], ["S", -2.74, -0.01, -2.73], ["S", -2.74, -2.74, -0.01], ["S", 2.74, -2.74, 0.01]], "0": [["Zn", 1.53, -1.3, -1.34], ["Zn", -1.53, -1.3, 1.35], ["Zn", -1.54, 1.38, -1.33], ["Zn", 1.53, 1.39, 1.36], ["S", 0.0, -2.65, -2.66], ["S", -0.01, -2.65, 2.67], ["S", -0.04, 2.69, -2.67], ["S", 0.03, 2.7, 2.69], ["S", -2.78, 0.0, -2.74], ["S", 2.77, 0.0, 2.75], ["S", -2.79, -2.73, 0.01], ["S", 2.79, -2.74, 0.0], ["S", 2.78, 2.77, -0.03], ["S", 2.79, 0.03, -2.76], ["S", -2.79, 2.78, 0.04], ["S", -2.8, 0.03, 2.77]], "-1": [["Zn", 1.42, -1.24, -1.41], ["Zn", 1.41, 1.24, 1.43], ["Zn", -1.44, 1.23, -1.41], ["Zn", -1.44, -1.24, 1.42], ["S", 2.72, 2.7, 0.02], ["S", -0.03, 2.7, -2.72], ["S", 0.01, -2.71, -2.72], ["S", -0.02, -2.71, 2.72], ["S", -2.74, 2.7, -0.01], ["S", 2.73, -2.71, -0.01], ["S", 0.02, 2.71, 2.73], ["S", -2.74, -2.71, 0.02], ["S", 2.81, 0.01, -2.79], ["S", 2.79, -0.03, 2.81], ["S", -2.81, -0.03, -2.8], ["S", -2.82, 0.01, 2.8]], "-2": [["Zn", 1.32, -1.34, -1.32], ["Zn", -1.33, -1.34, 1.32], ["Zn", -1.32, 1.35, -1.33], ["Zn", 1.32, 1.35, 1.33], ["S", 2.75, 0.0, -2.74], ["S", -2.75, 0.0, 2.74], ["S", 2.75, 0.01, 2.76], ["S", -2.76, 0.01, -2.76], ["S", -2.75, 2.77, -0.01], ["S", 2.76, 2.77, 0.01], ["S", 2.76, -2.77, -0.01], ["S", 0.0, -2.77, 2.76], ["S", 0.01, 2.78, 2.76], ["S", -2.77, -2.77, 0.0], ["S", 0.0, -2.77, -2.77], ["S", -0.01, 2.78, -2.76]]}}}, "notes": {"on all the methods": ["Charges from +4 to −2 were calculated, in a supercell of 48 atoms whose images lie 9.5 Å apart. There, at one mean-value k-point, away from Γ, VASP relaxed 104 defect structures with PBEsol, and then, with r²SCAN, the best at each charge that the defect held. A relaxation stops, often at its first step in the second functional, once it is predicted to gain under 4 meV more in the first or 8 meV in the second (16 after its first step), and that gain is counted. One that runs out of steps may have up to 50 meV left. The size correction (after Kumagai and Oba) uses a static permittivity of 8.8. Of the structures in PBEsol, 60 began from random distortions, at charges of +4, +3, +2, +1, 0, −1 and −2, and one of these came to no usable end. Where PBEsol left other forms near the best there, the lowest few were relaxed in r²SCAN too. Last, ten in PBEsol began from the best structure of a nearby charge. That stage found no clearly lower state that is counted. Since the first supercell's size can decide between close structures, two more of them, at charges of +4 and +3, were relaxed in r²SCAN in a larger one too. No clearly lower state came of that. After all that, one more structure was supplied, since earlier runs suggested a lower state or a further stable charge. At +4 there was one that this study's own search had found and set aside, since atoms that it pushes outwards end in the far half of the first supercell. That one was relaxed in r²SCAN in the first supercell and, if it was sound there, in the larger one, which decides. That lowered r²SCAN's own state by 0.44 eV at +4. A form that had been set aside was also relaxed in PBEsol at any nearby charges that the defect held, and was supplied there only if it then seemed likely to win. At +4 one Zn that has left its site ends 4.5 Å from the defect's centre in the first supercell. Such a form may be two defects that would part further in a crystal, and the size correction takes its charge as one point, so its energy is less sure than usual.", "At a charge of +4 at least one starting structure didn't settle, or moved atoms too far out for this cell, and is left out.", "No charge more positive than +4 was calculated, though it may reach one, so a level may be missing, and the formation energy too high.", "Only the nearest neighbours are listed, so longer bonds may be left out.", "Every value leaves out spin–orbit coupling, which in r²SCAN narrows the host's gap by 0.05 eV (2%).", "The host was relaxed with its symmetry kept. On a coarser k-mesh that both codes took, VASP's gap with the supercell's PAW files differs from our DFT code's in HSE06 by −0.020 eV (−0.7%), and in DD-RSH-CAM by −0.018 eV (−0.5%).", "DD-RSH-CAM's share of exact exchange comes from the electronic permittivity in r²SCAN, and wasn't made self-consistent. Fitted to the screening in the random-phase approximation on r²SCAN's bands, its inverse range is 1.28 Å⁻¹.", "The search can still miss a lower structure. In 91 settled defects of a random sample, twelve further random starting structures at each charge that they held lowered the least energy at some Fermi level by over 0.1 eV in 11, in r²SCAN's first supercell. The median of those falls was 0.4 eV (17% of the gap), and the largest 1.9 eV. Counting unstable charges too, 27 of 424 states fell by over 0.1 eV. This record's values include no such further random structures.", "To scale any error here, 0.1 eV is 3.3% of this crystal's gap in HSE06. The tests and other runs of ours that the methods' notes cite mostly used earlier builds of the programs."], "on r²SCAN": ["Aligned by the mean electrostatic potential, HSE06's valence-band top lies 0.42 eV below r²SCAN's, and its conduction-band bottom 0.22 eV above r²SCAN's, whose gap is 2.40 eV with the supercell's settings. Unless it is said below, a deep level stays put while those edges move, so its depth changes by that edge's shift.", "With r²SCAN, VASP also relaxed the states that are stable or nearly so in a larger supercell, of 96 atoms whose images lie 13.4 Å apart, and corrected them likewise. That changed their energies by +0.36 eV at +4, +0.25 eV at +3, +0.03 eV at +2, −0.06 eV at +1, −0.03 eV at 0, 0.00 eV at −1, +0.01 eV at −1 with the hole trapped and +0.01 eV at −2. The results include those changes, while the structures and the relaxation that follows a capture are the first cell's. Any other charge takes the change of the nearest one that was repeated without a trapped carrier. Counting from the valence-band top, the first cell alone gave (+4/+1) at 0.63 eV; (+1/0) at 0.99 eV; (0/−1) at 1.68 eV; (−1/−2) at 2.43 eV. A still larger cell might move (+4/+1) by up to as much again, either way.", "The level (+4/+1) takes more than one electron at once (negative U), and there the charge +3 lies 0.40 eV higher and +2 lies 0.19 eV higher.", "At a charge of −2, it has 4 Zn at 2.31 Å, where Se had 4 Zn at 2.42 Å. At a charge of −1, with one unpaired electron and 41% of the atoms' spin on one Ge, it has 4 Zn at 2.36 Å, where Se had 4 Zn at 2.42 Å. At a charge of 0, with two unpaired electrons and 43% of the atoms' spin on one Ge, it has 4 Zn at 2.41 to 2.47 Å, where Se had 4 Zn at 2.42 Å. At a charge of +1, with three unpaired electrons and 47% of the atoms' spin on one Ge, it has 4 Zn at 2.56 Å, where Se had 4 Zn at 2.42 Å. At a charge of +4, it has 3 S at 2.39 to 2.51 Å, where Se had 4 Zn at 2.42 Å (of which 4 Zn are now 3.16 to 3.98 Å away), and lies 1.9 Å off the site, and one Zn atom has moved 2.7 Å away from the defect's site.", "These energies put the crystal 8 meV per atom above its competing phases of other formulas, which is within the functional's error, so it is taken as level with them, which narrows the chemical potentials' range or fixes them.", "Of that relaxation, 0.11 eV is the correction for the cell's size, mostly for the ions' polarisation beyond it. The motion and its forces are only those within the cell. By the forces that set off that motion, the phonons' mean energy is 24 meV, and so the Huang–Rhys factor is 17. That makes the band 0.23 eV wide at half its height in the cold, and 0.35 eV at 300 K. The two states' parabolas cross 1.0 eV up, which is the classical barrier to capture without light. Any error in HSE06's gap passes into these energies. Stiff modes rule the phonons' mean energy, so the Huang–Rhys factor is a lower bound. In our tests of an earlier version of this method in GaN, emission peaks were 0.15 to 0.9 eV too low, or 4 to 26% of its gap.", "The size correction reaches 2.1 eV in the first supercell, so the energy at a charge of +4 is less sure. HSE06 often makes so wide a gap too narrow, by a few tenths of an eV or, in the widest, by over 2 eV, so levels may lie further from one edge or both than is given, and one just inside the true gap may be missed. The edges' error also passes into the formation energies of charged states, and of those with a shallow or localised carrier.", "The chemical potentials rest on energies at 0 K in r²SCAN, by our DFT code, of the elements, the host and any competing phases, each relaxed within its symmetry and searched for lower magnetic states in small cells. Those phases were picked from lists of known and predicted crystals by earlier calculations and learned potentials' estimates, so one may have been missed. Unmeasured cells that seem to be only the host with a little of the guest weren't counted."], "on HSE06": ["Our DFT code then relaxed the perfect cell and nine of the defect's structures in HSE06, on the same lattice. The perfect cell's atoms hardly moved. The valence-band top and the gap of 3.03 eV are HSE06's by our DFT code for the crystal's own cell, whose atoms were relaxed likewise, but on a k-mesh and with its symmetry kept. That hardly changed the gap.", "At each structure's end our DFT code searched for a lower electronic state, with the net spin free. The atoms were held in that search, so it can miss a state that is lower only once they have moved. For the states that count it found none more than 0.03 eV lower.", "Last, this hybrid relaxed the defect straight from each supplied structure. At +4 that gave the state that counts, whose gain on relaxing is from there.", "With r²SCAN, VASP also relaxed the states that are stable or nearly so in a larger supercell, of 96 atoms whose images lie 13.4 Å apart, and corrected them likewise. That changed their energies by +0.36 eV at +4, +0.25 eV at +3, +0.03 eV at +2, −0.06 eV at +1, −0.03 eV at 0, 0.00 eV at −1 and +0.01 eV at −2. HSE06 wasn't run in that cell, and its energies at those charges are given the same changes. A still larger cell might move a level by up to as much again, either way. Any other charge takes the change of the nearest one that was repeated without a trapped carrier. Where its own hole is spread and not trapped, that state takes the change of the one without it.", "As the Fermi level rises through the gap, the defect's charge goes from +4 to +1, then 0, then −1, then −2. (+4/+1) lies 0.63 eV above the valence-band top and 2.41 eV below the conduction-band bottom. It takes more than one electron at once (negative U), and there the charge +3 lies 0.43 eV higher and +2 lies 0.23 eV higher. (+1/0) lies 1.11 eV above the valence-band top and 1.92 eV below the conduction-band bottom. (0/−1) lies 1.76 eV above the valence-band top and 1.27 eV below the conduction-band bottom. (−1/−2) lies 2.47 eV above the valence-band top and 0.57 eV below the conduction-band bottom.", "At a charge of −2, it has 4 Zn at 2.31 Å, where Se had 4 Zn at 2.42 Å. At a charge of −1, with one unpaired electron and 42% of the atoms' spin on one Ge, it has 4 Zn at 2.37 Å, where Se had 4 Zn at 2.42 Å. At a charge of 0, with two unpaired electrons and 44% of the atoms' spin on one Ge, it has 4 Zn at 2.43 to 2.50 Å, where Se had 4 Zn at 2.42 Å. At a charge of +1, with three unpaired electrons and 48% of the atoms' spin on one Ge, it has 4 Zn at 2.61 Å, where Se had 4 Zn at 2.42 Å. At a charge of +4, it has 3 S at 2.38 to 2.49 Å, where Se had 4 Zn at 2.42 Å (of which 4 Zn are now 3.16 to 3.93 Å away), and lies 1.9 Å off the site, and one Zn atom has moved 2.7 Å away from the defect's site.", "The defect's own relaxation in HSE06 gained 0.05 eV at +4, 0.01 eV at +3, 0.01 eV at +2, 0.02 eV at +1, 0.01 eV at 0, 0.00 eV at −1 and 0.00 eV at −2.", "At a charge of −1 the defect can capture a hole from the valence-band top, which frees 1.76 eV. The atoms then move, by 3.8 amu^½ Å in mass-weighted distance, and give 0.49 eV to phonons, so the emission peaks at 1.27 eV. Of that relaxation, 0.12 eV is the correction for the cell's size, mostly for the ions' polarisation beyond it. The motion and its forces are only those within the cell. By the forces that set off that motion, the phonons' mean energy is 25 meV, and so the Huang–Rhys factor is 20. That makes the band 0.26 eV wide at half its height in the cold, and 0.39 eV at 300 K. The two states' parabolas cross 0.82 eV up, which is the classical barrier to capture without light. Any error in HSE06's gap passes into these energies. Stiff modes rule the phonons' mean energy, so the Huang–Rhys factor is a lower bound. This hybrid's light, as it's calculated here, wasn't checked against measurement.", "HSE06 often makes so wide a gap too narrow, by a few tenths of an eV or, in the widest, by over 2 eV, so levels may lie further from one edge or both than is given, and one just inside the true gap may be missed."], "on DD-RSH-CAM": ["Our DFT code then relaxed the perfect cell and nine of the defect's structures in DD-RSH-CAM, on the same lattice. The perfect cell's atoms hardly moved. The valence-band top and the gap of 3.71 eV are DD-RSH-CAM's by our DFT code for the crystal's own cell, whose atoms were relaxed likewise, but on a k-mesh and with its symmetry kept. That widened the gap by 0.01 eV. DD-RSH-CAM's share of exact exchange falls from 100% at short range to 18% at long range, which is the inverse of the crystal's electronic permittivity, and is half way between at 0.4 Å.", "At each structure's end our DFT code searched for a lower electronic state, with the net spin free. The atoms were held in that search, so it can miss a state that is lower only once they have moved. For the states that count it found none more than 0.03 eV lower.", "Last, this hybrid relaxed the defect straight from each supplied structure. At +4 that gave the state that counts, whose gain on relaxing is from there.", "With r²SCAN, VASP also relaxed the states that are stable or nearly so in a larger supercell, of 96 atoms whose images lie 13.4 Å apart, and corrected them likewise. That changed their energies by +0.36 eV at +4, +0.25 eV at +3, +0.03 eV at +2, −0.06 eV at +1, −0.03 eV at 0, 0.00 eV at −1 and +0.01 eV at −2. DD-RSH-CAM wasn't run in that cell, and its energies at those charges are given the same changes. A still larger cell might move a level by up to as much again, either way. Any other charge takes the change of the nearest one that was repeated without a trapped carrier. Where its own hole is spread and not trapped, that state takes the change of the one without it.", "As the Fermi level rises through the gap, the defect's charge goes from +4 to +1, then 0, then −1, then −2. (+4/+1) lies 1.07 eV above the valence-band top and 2.64 eV below the conduction-band bottom. It takes more than one electron at once (negative U), and there the charge +3 lies 0.54 eV higher and +2 lies 0.33 eV higher. (+1/0) lies 1.53 eV above the valence-band top and 2.18 eV below the conduction-band bottom. (0/−1) lies 2.23 eV above the valence-band top and 1.48 eV below the conduction-band bottom. (−1/−2) lies 2.96 eV above the valence-band top and 0.75 eV below the conduction-band bottom.", "That puts (+4/+1) 2.54 eV, (+1/0) 2.01 eV, (0/−1) 1.32 eV and (−1/−2) 0.60 eV below HSE06's conduction-band bottom.", "At a charge of −2, it has 4 Zn at 2.32 Å, where Se had 4 Zn at 2.42 Å. At a charge of −1, with one unpaired electron and 44% of the atoms' spin on one Ge, it has 4 Zn at 2.39 Å, where Se had 4 Zn at 2.42 Å. At a charge of 0, with two unpaired electrons and 46% of the atoms' spin on one Ge, it has 4 Zn at 2.45 to 2.51 Å, where Se had 4 Zn at 2.42 Å. At a charge of +1, with three unpaired electrons and 50% of the atoms' spin on one Ge, it has 4 Zn at 2.62 Å, where Se had 4 Zn at 2.42 Å. At a charge of +4, it has 3 S at 2.37 to 2.48 Å, where Se had 4 Zn at 2.42 Å (of which 4 Zn are now 3.16 to 3.90 Å away), and lies 1.9 Å off the site, and one Zn atom has moved 2.7 Å away from the defect's site.", "The defect's own relaxation in DD-RSH-CAM gained 0.10 eV at +4, 0.04 eV at +3, 0.05 eV at +2, 0.03 eV at +1, 0.02 eV at 0, 0.01 eV at −1 and 0.01 eV at −2.", "At a charge of +1 the defect can capture an electron from the conduction-band bottom, which frees 2.18 eV. The atoms then move, by 4.4 amu^½ Å in mass-weighted distance, and give 0.63 eV to phonons, so the emission peaks at 1.54 eV. Of that relaxation, 0.13 eV is the correction for the cell's size, mostly for the ions' polarisation beyond it. The motion and its forces are only those within the cell. By the forces that set off that motion, the phonons' mean energy is 23 meV, and so the Huang–Rhys factor is 28. That makes the band 0.28 eV wide at half its height in the cold, and 0.44 eV at 300 K. The two states' parabolas cross 0.94 eV up, which is the classical barrier to capture without light. Any error in DD-RSH-CAM's gap passes into these energies. Stiff modes rule the phonons' mean energy, so the Huang–Rhys factor is a lower bound. This hybrid's light, as it's calculated here, wasn't checked against measurement."]}, "run_times": ["HSE06 single point, with a search for lower states, in our DFT code, 2 runs (48 atoms): 111 to 654 s each on 8 vCPUs (AMD EPYC, Intel Xeon).", "HSE06 relaxation, with a search for lower states, in our DFT code, 10 runs (48 atoms): 55 to 769 s each on 8 vCPUs (AMD EPYC, Intel Xeon).", "HSE06 band edges of the host in our DFT code (8 atoms): 5 s on 16 vCPUs (AMD EPYC).", "HSE06 relaxation of the host's own cell in our DFT code (8 atoms): 12 s on 8 vCPUs (AMD EPYC).", "HSE06 band edges of the host in our DFT code (8 atoms): 9 s on 8 vCPUs (AMD EPYC).", "DD-RSH-CAM single point, with a search for lower states, in our DFT code, 2 runs (48 atoms): 128 to 300 s each on 8 vCPUs (AMD EPYC).", "DD-RSH-CAM relaxation, with a search for lower states, in our DFT code, 10 runs (48 atoms): 63 to 624 s each on 8 vCPUs (AMD EPYC, Intel Xeon).", "DD-RSH-CAM band edges of the host in our DFT code (8 atoms): 8 s on 16 vCPUs (AMD EPYC).", "DD-RSH-CAM relaxation of the host's own cell in our DFT code (8 atoms): 11 s on 8 vCPUs (AMD EPYC).", "DD-RSH-CAM band edges of the host in our DFT code (8 atoms): 12 s on 8 vCPUs (AMD EPYC).", "HSE06 single point of a reference in our DFT code, 2 runs (2 to 3 atoms): 16 to 17 s each on 8 vCPUs (AMD EPYC).", "r²SCAN single point, with a search for lower states, in our DFT code, 6 runs (48 atoms): 28 to 123 s each on 8 vCPUs (AMD EPYC, Intel Xeon).", "r²SCAN single point of a reference in our DFT code, 2 runs (2 to 3 atoms): 3 s each on 8 vCPUs (AMD EPYC).", "G₀W₀ of the host in our DFT code (8 atoms): 8 s on 16 vCPUs (AMD EPYC).", "G₀W₀ of a doped supercell in our DFT code (48 atoms): 148 s on 16 vCPUs (AMD EPYC)."]}